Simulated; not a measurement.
{"material": "amorphous Zr₀.₉La₀.₁O₁.₉₅ on GaN", "family": "amorphous insulators on GaN and silicon carbide", "design": {"channel": "GaN", "host": "Zr", "guest": "La", "share": 0.1, "nitrogen": 0}, "what": "one periodic stack of amorphous Zr₀.₉La₀.₁O₁.₉₅ and GaN(0001), with two interfaces", "formula": "Ga120La4Zr32H18N120O79", "method": "Quenched from the melt with the learned potential PET-MAD, and partly relaxed in r²SCAN with the channel's inner planes held. The barriers use this stack's line-up, HSE06 edges for the channel, and dielectric-dependent PBE0 edges for the vibrating glass. The channel is two mirrored halves, whose backs are capped with hydrogen and face each other across a gap.", "check_against_measurements": {"summary": "Barriers for holes were compared with 18 photoemission values from three groups, mostly of simple oxides on GaN. A change of insulator within one group's values was 0.63 eV off, against 1.03 eV for predicting no change, but among the metal oxides alone it was hardly better than predicting no change. Barriers for electrons failed the same check (1.6 eV off, no better than no change), and oxynitrides, the interface's own dipole and the other properties are unchecked.", "properties": {"barrier for holes": {"bar": "missed, with an error in a change of 0.63 eV, where 0.5 was allowed and predicting no change gives 1.03", "least_change_taken_as_resolved": "0.65 eV"}}, "failed": {"barrier for electrons": "an error in a change of 1.63 eV, against a bar of 0.50 and 1.60 for predicting no change"}}, "known_limit": "Against 12 measured cases on GaN and SiC, ten of this method's conduction edges were within about 0.8 eV, as often high as low. MgO's was about 3 eV too low, and that of an oxide of Al and Ti 1.5 eV too high. So a change in the barrier for electrons between insulators was no better than predicting none.", "caveats": ["By our own rule, a cell is partly crystallised if its cations' strongest Bragg peak is over half a perfect crystal's. Glassy ones have 0.15 to 0.4 of it, and some lie between.", "The hybrid's gaps of these glasses can miss those of real films by about 2 eV either way. Silica's is 9.9 eV against a measured 8.9 (Afanas'ev and Stesmans, 2000), and MgO's barriers on GaN are 2.3 eV for holes and 0.1 for electrons, against a measured 1.2 and 2.8 (Supardan and colleagues, 2019)."], "against_photoemission": "This very pair wasn't compared. In the check's ZrO₂ on GaN, the insulator's conduction edge over the channel's valence edge is 0.32 eV below one group's measured value, and the barrier for holes is 0.75 eV above one group's measured value. This design may miss by another amount.", "quench_ps": 13.8, "partly_crystallised": false, "strongest_bragg_peak_of_the_cations": 0.373, "barriers_ev": {"electrons": 1.519, "holes": 0.892}, "r2scan_gap_at_one_k_point_ev": 1.991, "largest_force_left_ev_angstrom": 0.099, "structure_from_learned_potential": {"lattice_angstrom": [[9.567, 5.524, 0.0], [-9.567, 5.524, 0.0], [0.0, 0.0, 44.937]], "sites_fractional": [["Ga", 0.0076, 0.5077, 0.6205], ["Ga", 0.169, 0.8407, 0.6174], ["Ga", 0.0093, 0.0165, 0.6246], ["Ga", 0.171, 0.3419, 0.6235], ["Ga", 0.3398, 0.6717, 0.6223], ["Ga", 0.338, 0.1792, 0.6257], ["Ga", 0.5049, 0.5079, 0.6246], ["Ga", 0.6784, 0.838, 0.6227], ["Ga", 0.5108, 0.9986, 0.6287], ["Ga", 0.6635, 0.3401, 0.6225], ["Ga", 0.8408, 0.6683, 0.6251], ["Ga", 0.8334, 0.1862, 0.6277], ["N", 0.1743, 0.6764, 0.6086], ["N", 0.3419, 0.0072, 0.6138], ["N", 0.1735, 0.1769, 0.6092], ["N", 0.3373, 0.5052, 0.6092], ["N", 0.5078, 0.837, 0.6099], ["N", 0.4994, 0.34, 0.6089], ["N", 0.6758, 0.669, 0.6095], ["N", 0.8394, 0.0161, 0.6121], ["N", 0.6624, 0.1699, 0.6109], ["N", 0.8376, 0.502, 0.6089], ["N", 0.0029, 0.8433, 0.6099], ["N", 0.0027, 0.3377, 0.6096], ["Ga", 0.1678, 0.6668, 0.5649], ["Ga", 0.3375, 0.0035, 0.5671], ["Ga", 0.1677, 0.168, 0.5664], ["Ga", 0.334, 0.4999, 0.5662], ["Ga", 0.5014, 0.8345, 0.5666], ["Ga", 0.4997, 0.3344, 0.5662], ["Ga", 0.6673, 0.666, 0.5665], ["Ga", 0.8345, 0.0032, 0.5675], ["Ga", 0.6664, 0.1667, 0.5673], ["Ga", 0.8331, 0.5002, 0.566], ["Ga", 0.9981, 0.8342, 0.566], ["Ga", 0.9996, 0.3321, 0.5664], ["N", 0.0, 0.5, 0.5523], ["N", 0.1667, 0.8333, 0.5523], ["N", 0.0, 0.0, 0.5523], ["N", 0.1667, 0.3333, 0.5523], ["N", 0.3333, 0.6667, 0.5523], ["N", 0.3333, 0.1667, 0.5523], ["N", 0.5, 0.5, 0.5523], ["N", 0.6667, 0.8333, 0.5523], ["N", 0.5, 0.0, 0.5523], ["N", 0.6667, 0.3333, 0.5523], ["N", 0.8333, 0.6667, 0.5523], ["N", 0.8333, 0.1667, 0.5523], ["Ga", 0.0, 0.5, 0.5088], ["Ga", 0.1667, 0.8333, 0.5088], ["Ga", 0.0, 0.0, 0.5088], ["Ga", 0.1667, 0.3333, 0.5088], ["Ga", 0.3333, 0.6667, 0.5088], ["Ga", 0.3333, 0.1667, 0.5088], ["Ga", 0.5, 0.5, 0.5088], ["Ga", 0.6667, 0.8333, 0.5088], ["Ga", 0.5, 0.0, 0.5088], ["Ga", 0.6667, 0.3333, 0.5088], ["Ga", 0.8333, 0.6667, 0.5088], ["Ga", 0.8333, 0.1667, 0.5088], ["N", 0.1667, 0.6667, 0.4945], ["N", 0.3333, 1.0, 0.4945], ["N", 0.1667, 0.1667, 0.4945], ["N", 0.3333, 0.5, 0.4945], ["N", 0.5, 0.8333, 0.4945], ["N", 0.5, 0.3333, 0.4945], ["N", 0.6667, 0.6667, 0.4945], ["N", 0.8333, 1.0, 0.4945], ["N", 0.6667, 0.1667, 0.4945], ["N", 0.8333, 0.5, 0.4945], ["N", 0.0, 0.8333, 0.4945], ["N", 1.0, 0.3333, 0.4945], ["Ga", 0.1667, 0.6667, 0.451], ["Ga", 0.3333, 1.0, 0.451], ["Ga", 0.1667, 0.1667, 0.451], ["Ga", 0.3333, 0.5, 0.451], ["Ga", 0.5, 0.8333, 0.451], ["Ga", 0.5, 0.3333, 0.451], ["Ga", 0.6667, 0.6667, 0.451], ["Ga", 0.8333, 1.0, 0.451], ["Ga", 0.6667, 0.1667, 0.451], ["Ga", 0.8333, 0.5, 0.451], ["Ga", 0.0, 0.8333, 0.451], ["Ga", 1.0, 0.3333, 0.451], ["N", 0.0, 0.5, 0.4367], ["N", 0.1667, 0.8333, 0.4367], ["N", 0.0, 0.0, 0.4367], ["N", 0.1667, 0.3333, 0.4367], ["N", 0.3333, 0.6667, 0.4367], ["N", 0.3333, 0.1667, 0.4367], ["N", 0.5, 0.5, 0.4367], ["N", 0.6667, 0.8333, 0.4367], ["N", 0.5, 0.0, 0.4367], ["N", 0.6667, 0.3333, 0.4367], ["N", 0.8333, 0.6667, 0.4367], ["N", 0.8333, 0.1667, 0.4367], ["Ga", 0.0, 0.5, 0.3932], ["Ga", 0.1667, 0.8333, 0.3932], ["Ga", 0.0, 0.0, 0.3932], ["Ga", 0.1667, 0.3333, 0.3932], ["Ga", 0.3333, 0.6667, 0.3932], ["Ga", 0.3333, 0.1667, 0.3932], ["Ga", 0.5, 0.5, 0.3932], ["Ga", 0.6667, 0.8333, 0.3932], ["Ga", 0.5, 0.0, 0.3932], ["Ga", 0.6667, 0.3333, 0.3932], ["Ga", 0.8333, 0.6667, 0.3932], ["Ga", 0.8333, 0.1667, 0.3932], ["N", 0.1667, 0.6667, 0.3789], ["N", 0.3333, 1.0, 0.3789], ["N", 0.1667, 0.1667, 0.3789], ["N", 0.3333, 0.5, 0.3789], ["N", 0.5, 0.8333, 0.3789], ["N", 0.5, 0.3333, 0.3789], ["N", 0.6667, 0.6667, 0.3789], ["N", 0.8333, 1.0, 0.3789], ["N", 0.6667, 0.1667, 0.3789], ["N", 0.8333, 0.5, 0.3789], ["N", 0.0, 0.8333, 0.3789], ["N", 1.0, 0.3333, 0.3789], ["H", 0.3333, 1.0, 0.3562], ["H", 0.1667, 0.1667, 0.3562], ["H", 0.3333, 0.5, 0.3562], ["H", 0.5, 0.8333, 0.3562], ["H", 0.6667, 0.6667, 0.3562], ["H", 0.6667, 0.1667, 0.3562], ["H", 0.8333, 0.5, 0.3562], ["H", 0.0, 0.8333, 0.3562], ["H", 1.0, 0.3333, 0.3562], ["Ga", 0.9994, 0.4946, 0.9999], ["Ga", 0.1651, 0.8244, 0.9961], ["Ga", 0.9973, 0.9964, 0.0024], ["Ga", 0.1679, 0.3271, 0.9989], ["Ga", 0.3332, 0.6625, 0.9998], ["Ga", 0.3329, 0.1626, 0.0023], ["Ga", 0.4995, 0.498, 0.0], ["Ga", 0.6656, 0.8323, 0.9994], ["Ga", 0.4989, 1.0, 0.0022], ["Ga", 0.6652, 0.3329, 0.9993], ["Ga", 0.8332, 0.6641, 0.9973], ["Ga", 0.8314, 0.1622, 0.0021], ["N", 0.1656, 0.6611, 0.0137], ["N", 0.3275, 0.9919, 0.0142], ["N", 0.1661, 0.1626, 0.0152], ["N", 0.332, 0.4958, 0.0139], ["N", 0.4988, 0.8314, 0.0143], ["N", 0.5003, 0.3316, 0.0144], ["N", 0.6677, 0.6663, 0.0133], ["N", 0.8303, 0.9957, 0.0155], ["N", 0.666, 0.168, 0.0147], ["N", 0.8329, 0.4978, 0.0132], ["N", 0.0002, 0.8282, 0.0126], ["N", 0.0019, 0.3293, 0.0138], ["Ga", 0.1668, 0.6665, 0.0572], ["Ga", 0.3315, 0.9978, 0.0577], ["Ga", 0.1666, 0.1668, 0.0582], ["Ga", 0.3331, 0.4994, 0.0574], ["Ga", 0.5, 0.8326, 0.0577], ["Ga", 0.5006, 0.3335, 0.0579], ["Ga", 0.6675, 0.667, 0.0571], ["Ga", 0.8325, 0.9991, 0.0584], ["Ga", 0.6666, 0.1675, 0.0581], ["Ga", 0.8333, 0.5001, 0.0571], ["Ga", 0.0004, 0.8317, 0.0568], ["Ga", 0.0011, 0.3335, 0.0575], ["N", 0.0, 0.5, 0.072], ["N", 0.1667, 0.8333, 0.072], ["N", 0.0, 0.0, 0.072], ["N", 0.1667, 0.3333, 0.072], ["N", 0.3333, 0.6667, 0.072], ["N", 0.3333, 0.1667, 0.072], ["N", 0.5, 0.5, 0.072], ["N", 0.6667, 0.8333, 0.072], ["N", 0.5, 0.0, 0.072], ["N", 0.6667, 0.3333, 0.072], ["N", 0.8333, 0.6667, 0.072], ["N", 0.8333, 0.1667, 0.072], ["Ga", 0.0, 0.5, 0.1156], ["Ga", 0.1667, 0.8333, 0.1156], ["Ga", 0.0, 0.0, 0.1156], ["Ga", 0.1667, 0.3333, 0.1156], ["Ga", 0.3333, 0.6667, 0.1156], ["Ga", 0.3333, 0.1667, 0.1156], ["Ga", 0.5, 0.5, 0.1156], ["Ga", 0.6667, 0.8333, 0.1156], ["Ga", 0.5, 0.0, 0.1156], ["Ga", 0.6667, 0.3333, 0.1156], ["Ga", 0.8333, 0.6667, 0.1156], ["Ga", 0.8333, 0.1667, 0.1156], ["N", 0.1667, 0.6667, 0.1298], ["N", 0.3333, 1.0, 0.1298], ["N", 0.1667, 0.1667, 0.1298], ["N", 0.3333, 0.5, 0.1298], ["N", 0.5, 0.8333, 0.1298], ["N", 0.5, 0.3333, 0.1298], ["N", 0.6667, 0.6667, 0.1298], ["N", 0.8333, 1.0, 0.1298], ["N", 0.6667, 0.1667, 0.1298], ["N", 0.8333, 0.5, 0.1298], ["N", 0.0, 0.8333, 0.1298], ["N", 1.0, 0.3333, 0.1298], ["Ga", 0.1667, 0.6667, 0.1734], ["Ga", 0.3333, 1.0, 0.1734], ["Ga", 0.1667, 0.1667, 0.1734], ["Ga", 0.3333, 0.5, 0.1734], ["Ga", 0.5, 0.8333, 0.1734], ["Ga", 0.5, 0.3333, 0.1734], ["Ga", 0.6667, 0.6667, 0.1734], ["Ga", 0.8333, 1.0, 0.1734], ["Ga", 0.6667, 0.1667, 0.1734], ["Ga", 0.8333, 0.5, 0.1734], ["Ga", 0.0, 0.8333, 0.1734], ["Ga", 1.0, 0.3333, 0.1734], ["N", 0.0, 0.5, 0.1876], ["N", 0.1667, 0.8333, 0.1876], ["N", 0.0, 0.0, 0.1876], ["N", 0.1667, 0.3333, 0.1876], ["N", 0.3333, 0.6667, 0.1876], ["N", 0.3333, 0.1667, 0.1876], ["N", 0.5, 0.5, 0.1876], ["N", 0.6667, 0.8333, 0.1876], ["N", 0.5, 0.0, 0.1876], ["N", 0.6667, 0.3333, 0.1876], ["N", 0.8333, 0.6667, 0.1876], ["N", 0.8333, 0.1667, 0.1876], ["Ga", 0.0, 0.5, 0.2312], ["Ga", 0.1667, 0.8333, 0.2312], ["Ga", 0.0, 0.0, 0.2312], ["Ga", 0.1667, 0.3333, 0.2312], ["Ga", 0.3333, 0.6667, 0.2312], ["Ga", 0.3333, 0.1667, 0.2312], ["Ga", 0.5, 0.5, 0.2312], ["Ga", 0.6667, 0.8333, 0.2312], ["Ga", 0.5, 0.0, 0.2312], ["Ga", 0.6667, 0.3333, 0.2312], ["Ga", 0.8333, 0.6667, 0.2312], ["Ga", 0.8333, 0.1667, 0.2312], ["N", 0.1667, 0.6667, 0.2454], ["N", 0.3333, 1.0, 0.2454], ["N", 0.1667, 0.1667, 0.2454], ["N", 0.3333, 0.5, 0.2454], ["N", 0.5, 0.8333, 0.2454], ["N", 0.5, 0.3333, 0.2454], ["N", 0.6667, 0.6667, 0.2454], ["N", 0.8333, 1.0, 0.2454], ["N", 0.6667, 0.1667, 0.2454], ["N", 0.8333, 0.5, 0.2454], ["N", 0.0, 0.8333, 0.2454], ["N", 1.0, 0.3333, 0.2454], ["H", 0.3333, 1.0, 0.2681], ["H", 0.1667, 0.1667, 0.2681], ["H", 0.3333, 0.5, 0.2681], ["H", 0.5, 0.8333, 0.2681], ["H", 0.6667, 0.6667, 0.2681], ["H", 0.6667, 0.1667, 0.2681], ["H", 0.8333, 0.5, 0.2681], ["H", 0.0, 0.8333, 0.2681], ["H", 1.0, 0.3333, 0.2681], ["O", 0.4591, 0.9944, 0.906], ["O", 0.7723, 0.5548, 0.7137], ["Zr", 0.1752, 0.5283, 0.6909], ["O", 0.9843, 0.0117, 0.8393], ["O", 0.4901, 0.3343, 0.9083], ["Zr", 0.1398, 0.1113, 0.8671], ["O", 0.1394, 0.6948, 0.7626], ["O", 0.4939, 0.1539, 0.7902], ["O", 0.6397, 0.4052, 0.7667], ["O", 0.5118, 0.4984, 0.8438], ["Zr", 0.5586, 0.4419, 0.6967], ["O", 0.6378, 0.7243, 0.8123], ["Zr", 0.9237, 0.6157, 0.7504], ["O", 0.8605, 0.1814, 0.7252], ["O", 0.4957, 0.011, 0.9607], ["O", 0.6482, 0.2753, 0.7108], ["O", 0.9877, 0.4738, 0.9582], ["O", 0.8934, 0.6701, 0.6638], ["Zr", 0.6178, 0.0425, 0.8722], ["O", 0.3119, 0.7438, 0.9082], ["O", 0.2113, 0.2209, 0.7815], ["O", 0.6598, 0.3297, 0.9562], ["O", 0.8454, 0.73, 0.8505], ["O", 0.3382, 0.2315, 0.8393], ["O", 0.7176, 0.5249, 0.885], ["Zr", 0.5038, 0.205, 0.7469], ["O", 0.3352, 0.8456, 0.7981], ["Zr", 0.2015, 0.2247, 0.6916], ["O", 0.5441, 0.0342, 0.7392], ["O", 0.1577, 0.7834, 0.9559], ["Zr", 0.8416, 0.0188, 0.9323], ["O", 0.6266, 0.9951, 0.8072], ["Zr", 0.1309, 0.6013, 0.8053], ["O", 0.0075, 0.8078, 0.7337], ["O", 0.5493, 0.97, 0.668], ["O", 0.3261, 0.6914, 0.7197], ["O", 0.0327, 0.5257, 0.6614], ["O", 0.0453, 0.7023, 0.8269], ["Zr", 0.9834, 0.858, 0.8168], ["O", 0.3469, 0.2233, 0.6653], ["O", 0.6983, 0.8129, 0.6625], ["O", 0.6654, 0.8594, 0.9585], ["Zr", 0.2804, 0.3623, 0.8133], ["O", 0.3973, 0.2965, 0.7212], ["La", 0.7484, 0.9675, 0.7682], ["Zr", 0.1332, 0.0357, 0.7596], ["O", 0.2988, 0.6007, 0.8245], ["O", 0.5067, 0.4947, 0.9591], ["O", 0.8197, 0.157, 0.961], ["O", 0.1302, 0.2941, 0.8457], ["Zr", 0.6474, 0.5372, 0.7995], ["O", 0.1495, 0.4832, 0.9014], ["O", 0.9411, 0.9404, 0.7785], ["Zr", 0.5446, 0.3458, 0.864], ["Zr", 0.9087, 0.5815, 0.8624], ["Zr", 0.3719, 0.5552, 0.7513], ["O", 0.2094, 0.2653, 0.9002], ["O", 0.8081, 0.2479, 0.6658], ["Zr", 0.5307, 0.7495, 0.6884], ["O", 0.8036, 0.1845, 0.8558], ["O", 0.3383, 0.6669, 0.6635], ["O", 0.3037, 0.0157, 0.7432], ["La", 0.8994, 0.8545, 0.6958], ["O", 0.5401, 0.1686, 0.8499], ["O", 0.447, 0.4829, 0.7832], ["O", 0.8172, 0.6455, 0.9562], ["O", 0.4023, 0.9051, 0.8514], ["O", 0.4648, 0.751, 0.7688], ["O", 0.7147, 0.4434, 0.8314], ["O", 0.8449, 0.6704, 0.7854], ["O", 0.1884, 0.9593, 0.8528], ["Zr", 0.826, 0.3104, 0.9329], ["O", 0.9161, 0.4614, 0.8997], ["Zr", 0.4788, 0.1608, 0.9305], ["O", 0.1863, 0.4583, 0.7781], ["O", 0.5008, 0.5339, 0.6653], ["Zr", 0.6539, 0.692, 0.8623], ["Zr", 0.0, 0.3394, 0.7527], ["O", 0.1881, 0.3095, 0.9583], ["Zr", 0.659, 0.5321, 0.9306], ["O", 0.1954, 0.3997, 0.7215], ["La", 0.7522, 0.2593, 0.8109], ["Zr", 0.3434, 0.8497, 0.7529], ["Zr", 0.0102, 0.3382, 0.8735], ["Zr", 0.2661, 0.8881, 0.886], ["O", 0.0723, 0.085, 0.7208], ["O", 0.6605, 0.4032, 0.6611], ["O", 0.991, 0.4874, 0.7179], ["Zr", 0.3596, 0.0287, 0.8212], ["O", 0.1773, 0.9603, 0.797], ["O", 0.1656, 0.3585, 0.6651], ["O", 0.5837, 0.6442, 0.9058], ["O", 0.673, 0.9041, 0.7148], ["O", 0.3505, 0.667, 0.9586], ["O", 0.9892, 0.0151, 0.9616], ["La", 0.3381, 0.487, 0.9225], ["Zr", 0.4883, 0.8549, 0.9362], ["O", 0.0485, 0.044, 0.6646], ["O", 0.0666, 0.7231, 0.8919], ["Zr", 0.6832, 0.1057, 0.7019], ["O", 0.9845, 0.4578, 0.8405], ["O", 0.271, 0.0605, 0.9065], ["Zr", 0.4853, 0.7935, 0.8186], ["O", 0.8949, 0.198, 0.783], ["O", 0.5256, 0.6004, 0.719], ["O", 0.9132, 0.2108, 0.9099], ["O", 0.9385, 0.458, 0.7779], ["O", 0.3332, 0.1543, 0.961], ["Zr", 0.1103, 0.6258, 0.9267], ["O", 0.9949, 0.0181, 0.9046], ["Zr", 0.844, 0.4595, 0.6834], ["O", 0.6648, 0.9557, 0.9084], ["O", 0.662, 0.2219, 0.9043], ["O", 0.5935, 0.8365, 0.8588], ["Zr", 0.1653, 0.135, 0.9359]]}, "structure_after_r2scan": {"lattice_angstrom": [[9.567, 5.524, 0.0], [-9.567, 5.524, 0.0], [0.0, 0.0, 44.937]], "sites_fractional": [["Ga", 0.0063, 0.5073, 0.6207], ["Ga", 0.1679, 0.8404, 0.618], ["Ga", 0.008, 0.0158, 0.6249], ["Ga", 0.169, 0.3412, 0.624], ["Ga", 0.3381, 0.671, 0.6232], ["Ga", 0.3374, 0.1808, 0.6266], ["Ga", 0.5041, 0.5078, 0.625], ["Ga", 0.6756, 0.8377, 0.6236], ["Ga", 0.5079, 0.9994, 0.6284], ["Ga", 0.6616, 0.3384, 0.6224], ["Ga", 0.8385, 0.668, 0.6253], ["Ga", 0.8307, 0.1859, 0.6286], ["N", 0.1735, 0.6763, 0.6088], ["N", 0.3399, 0.0082, 0.6137], ["N", 0.1725, 0.1768, 0.6096], ["N", 0.3358, 0.5047, 0.6095], ["N", 0.5056, 0.8363, 0.6102], ["N", 0.4982, 0.3402, 0.6089], ["N", 0.6742, 0.6697, 0.6096], ["N", 0.8377, 0.0153, 0.6125], ["N", 0.6617, 0.1697, 0.6107], ["N", 0.8364, 0.5021, 0.609], ["N", 0.0017, 0.8427, 0.6101], ["N", 0.0008, 0.3371, 0.6099], ["Ga", 0.168, 0.667, 0.5652], ["Ga", 0.3373, 0.0039, 0.5673], ["Ga", 0.1679, 0.1683, 0.5668], ["Ga", 0.3339, 0.4999, 0.5666], ["Ga", 0.5011, 0.8341, 0.5669], ["Ga", 0.4993, 0.3345, 0.5664], ["Ga", 0.6672, 0.6663, 0.5667], ["Ga", 0.8341, 0.0032, 0.568], ["Ga", 0.6664, 0.1667, 0.5674], ["Ga", 0.833, 0.5002, 0.5661], ["Ga", 0.998, 0.8342, 0.5662], ["Ga", 0.9993, 0.3318, 0.5667], ["N", 0.0, 0.5, 0.5523], ["N", 0.1667, 0.8333, 0.5523], ["N", 0.0, 0.0, 0.5523], ["N", 0.1667, 0.3333, 0.5523], ["N", 0.3333, 0.6667, 0.5523], ["N", 0.3333, 0.1667, 0.5523], ["N", 0.5, 0.5, 0.5523], ["N", 0.6667, 0.8333, 0.5523], ["N", 0.5, 0.0, 0.5523], ["N", 0.6667, 0.3333, 0.5523], ["N", 0.8333, 0.6667, 0.5523], ["N", 0.8333, 0.1667, 0.5523], ["Ga", 0.0, 0.5, 0.5088], ["Ga", 0.1667, 0.8333, 0.5088], ["Ga", 0.0, 0.0, 0.5088], ["Ga", 0.1667, 0.3333, 0.5088], ["Ga", 0.3333, 0.6667, 0.5088], ["Ga", 0.3333, 0.1667, 0.5088], ["Ga", 0.5, 0.5, 0.5088], ["Ga", 0.6667, 0.8333, 0.5088], ["Ga", 0.5, 0.0, 0.5088], ["Ga", 0.6667, 0.3333, 0.5088], ["Ga", 0.8333, 0.6667, 0.5088], ["Ga", 0.8333, 0.1667, 0.5088], ["N", 0.1667, 0.6667, 0.4945], ["N", 0.3333, 1.0, 0.4945], ["N", 0.1667, 0.1667, 0.4945], ["N", 0.3333, 0.5, 0.4945], ["N", 0.5, 0.8333, 0.4945], ["N", 0.5, 0.3333, 0.4945], ["N", 0.6667, 0.6667, 0.4945], ["N", 0.8333, 1.0, 0.4945], ["N", 0.6667, 0.1667, 0.4945], ["N", 0.8333, 0.5, 0.4945], ["N", 0.0, 0.8333, 0.4945], ["N", 1.0, 0.3333, 0.4945], ["Ga", 0.1667, 0.6667, 0.451], ["Ga", 0.3333, 1.0, 0.451], ["Ga", 0.1667, 0.1667, 0.451], ["Ga", 0.3333, 0.5, 0.451], ["Ga", 0.5, 0.8333, 0.451], ["Ga", 0.5, 0.3333, 0.451], ["Ga", 0.6667, 0.6667, 0.451], ["Ga", 0.8333, 1.0, 0.451], ["Ga", 0.6667, 0.1667, 0.451], ["Ga", 0.8333, 0.5, 0.451], ["Ga", 0.0, 0.8333, 0.451], ["Ga", 1.0, 0.3333, 0.451], ["N", 0.0, 0.5, 0.4367], ["N", 0.1667, 0.8333, 0.4367], ["N", 0.0, 0.0, 0.4367], ["N", 0.1667, 0.3333, 0.4367], ["N", 0.3333, 0.6667, 0.4367], ["N", 0.3333, 0.1667, 0.4367], ["N", 0.5, 0.5, 0.4367], ["N", 0.6667, 0.8333, 0.4367], ["N", 0.5, 0.0, 0.4367], ["N", 0.6667, 0.3333, 0.4367], ["N", 0.8333, 0.6667, 0.4367], ["N", 0.8333, 0.1667, 0.4367], ["Ga", 0.0, 0.5, 0.3932], ["Ga", 0.1667, 0.8333, 0.3932], ["Ga", 0.0, 0.0, 0.3932], ["Ga", 0.1667, 0.3333, 0.3932], ["Ga", 0.3333, 0.6667, 0.3932], ["Ga", 0.3333, 0.1667, 0.3932], ["Ga", 0.5, 0.5, 0.3932], ["Ga", 0.6667, 0.8333, 0.3932], ["Ga", 0.5, 0.0, 0.3932], ["Ga", 0.6667, 0.3333, 0.3932], ["Ga", 0.8333, 0.6667, 0.3932], ["Ga", 0.8333, 0.1667, 0.3932], ["N", 0.1667, 0.6667, 0.3789], ["N", 0.3333, 1.0, 0.3789], ["N", 0.1667, 0.1667, 0.3789], ["N", 0.3333, 0.5, 0.3789], ["N", 0.5, 0.8333, 0.3789], ["N", 0.5, 0.3333, 0.3789], ["N", 0.6667, 0.6667, 0.3789], ["N", 0.8333, 1.0, 0.3789], ["N", 0.6667, 0.1667, 0.3789], ["N", 0.8333, 0.5, 0.3789], ["N", 0.0, 0.8333, 0.3789], ["N", 1.0, 0.3333, 0.3789], ["H", 0.3333, 1.0, 0.3562], ["H", 0.1667, 0.1667, 0.3562], ["H", 0.3333, 0.5, 0.3562], ["H", 0.5, 0.8333, 0.3562], ["H", 0.6667, 0.6667, 0.3562], ["H", 0.6667, 0.1667, 0.3562], ["H", 0.8333, 0.5, 0.3562], ["H", 0.0, 0.8333, 0.3562], ["H", 1.0, 0.3333, 0.3562], ["Ga", 0.9976, 0.4926, 0.0001], ["Ga", 0.1612, 0.8205, 0.9967], ["Ga", 0.9958, 0.9943, 0.0021], ["Ga", 0.1659, 0.3244, 0.9993], ["Ga", 0.3341, 0.6611, 0.0007], ["Ga", 0.3317, 0.1606, 0.0026], ["Ga", 0.4967, 0.4949, 0.9999], ["Ga", 0.6647, 0.8308, 0.9995], ["Ga", 0.4967, 0.9957, 0.002], ["Ga", 0.6631, 0.3298, 0.9994], ["Ga", 0.8295, 0.6603, 0.9969], ["Ga", 0.8299, 0.1599, 0.0023], ["N", 0.165, 0.6586, 0.0139], ["N", 0.3258, 0.9889, 0.0143], ["N", 0.1644, 0.1599, 0.0154], ["N", 0.3303, 0.4927, 0.0144], ["N", 0.499, 0.8301, 0.0149], ["N", 0.4992, 0.3297, 0.0147], ["N", 0.6651, 0.6637, 0.0131], ["N", 0.8297, 0.9942, 0.0156], ["N", 0.6637, 0.1647, 0.0147], ["N", 0.8311, 0.4956, 0.0133], ["N", 0.9967, 0.8252, 0.0127], ["N", 0.0001, 0.3272, 0.0141], ["Ga", 0.1666, 0.6661, 0.0572], ["Ga", 0.3314, 0.9974, 0.0576], ["Ga", 0.1663, 0.1664, 0.0582], ["Ga", 0.3329, 0.4989, 0.0576], ["Ga", 0.5003, 0.8328, 0.0579], ["Ga", 0.5005, 0.3335, 0.0579], ["Ga", 0.6671, 0.6667, 0.0569], ["Ga", 0.8325, 0.9989, 0.0583], ["Ga", 0.6662, 0.1671, 0.058], ["Ga", 0.833, 0.4999, 0.057], ["Ga", 0.9997, 0.8313, 0.0567], ["Ga", 0.0009, 0.3332, 0.0576], ["N", 0.0, 0.5, 0.072], ["N", 0.1667, 0.8333, 0.072], ["N", 0.0, 0.0, 0.072], ["N", 0.1667, 0.3333, 0.072], ["N", 0.3333, 0.6667, 0.072], ["N", 0.3333, 0.1667, 0.072], ["N", 0.5, 0.5, 0.072], ["N", 0.6667, 0.8333, 0.072], ["N", 0.5, 0.0, 0.072], ["N", 0.6667, 0.3333, 0.072], ["N", 0.8333, 0.6667, 0.072], ["N", 0.8333, 0.1667, 0.072], ["Ga", 0.0, 0.5, 0.1156], ["Ga", 0.1667, 0.8333, 0.1156], ["Ga", 0.0, 0.0, 0.1156], ["Ga", 0.1667, 0.3333, 0.1156], ["Ga", 0.3333, 0.6667, 0.1156], ["Ga", 0.3333, 0.1667, 0.1156], ["Ga", 0.5, 0.5, 0.1156], ["Ga", 0.6667, 0.8333, 0.1156], ["Ga", 0.5, 0.0, 0.1156], ["Ga", 0.6667, 0.3333, 0.1156], ["Ga", 0.8333, 0.6667, 0.1156], ["Ga", 0.8333, 0.1667, 0.1156], ["N", 0.1667, 0.6667, 0.1298], ["N", 0.3333, 1.0, 0.1298], ["N", 0.1667, 0.1667, 0.1298], ["N", 0.3333, 0.5, 0.1298], ["N", 0.5, 0.8333, 0.1298], ["N", 0.5, 0.3333, 0.1298], ["N", 0.6667, 0.6667, 0.1298], ["N", 0.8333, 1.0, 0.1298], ["N", 0.6667, 0.1667, 0.1298], ["N", 0.8333, 0.5, 0.1298], ["N", 0.0, 0.8333, 0.1298], ["N", 1.0, 0.3333, 0.1298], ["Ga", 0.1667, 0.6667, 0.1734], ["Ga", 0.3333, 1.0, 0.1734], ["Ga", 0.1667, 0.1667, 0.1734], ["Ga", 0.3333, 0.5, 0.1734], ["Ga", 0.5, 0.8333, 0.1734], ["Ga", 0.5, 0.3333, 0.1734], ["Ga", 0.6667, 0.6667, 0.1734], ["Ga", 0.8333, 1.0, 0.1734], ["Ga", 0.6667, 0.1667, 0.1734], ["Ga", 0.8333, 0.5, 0.1734], ["Ga", 0.0, 0.8333, 0.1734], ["Ga", 1.0, 0.3333, 0.1734], ["N", 0.0, 0.5, 0.1876], ["N", 0.1667, 0.8333, 0.1876], ["N", 0.0, 0.0, 0.1876], ["N", 0.1667, 0.3333, 0.1876], ["N", 0.3333, 0.6667, 0.1876], ["N", 0.3333, 0.1667, 0.1876], ["N", 0.5, 0.5, 0.1876], ["N", 0.6667, 0.8333, 0.1876], ["N", 0.5, 0.0, 0.1876], ["N", 0.6667, 0.3333, 0.1876], ["N", 0.8333, 0.6667, 0.1876], ["N", 0.8333, 0.1667, 0.1876], ["Ga", 0.0, 0.5, 0.2312], ["Ga", 0.1667, 0.8333, 0.2312], ["Ga", 0.0, 0.0, 0.2312], ["Ga", 0.1667, 0.3333, 0.2312], ["Ga", 0.3333, 0.6667, 0.2312], ["Ga", 0.3333, 0.1667, 0.2312], ["Ga", 0.5, 0.5, 0.2312], ["Ga", 0.6667, 0.8333, 0.2312], ["Ga", 0.5, 0.0, 0.2312], ["Ga", 0.6667, 0.3333, 0.2312], ["Ga", 0.8333, 0.6667, 0.2312], ["Ga", 0.8333, 0.1667, 0.2312], ["N", 0.1667, 0.6667, 0.2454], ["N", 0.3333, 1.0, 0.2454], ["N", 0.1667, 0.1667, 0.2454], ["N", 0.3333, 0.5, 0.2454], ["N", 0.5, 0.8333, 0.2454], ["N", 0.5, 0.3333, 0.2454], ["N", 0.6667, 0.6667, 0.2454], ["N", 0.8333, 1.0, 0.2454], ["N", 0.6667, 0.1667, 0.2454], ["N", 0.8333, 0.5, 0.2454], ["N", 0.0, 0.8333, 0.2454], ["N", 1.0, 0.3333, 0.2454], ["H", 0.3333, 1.0, 0.2681], ["H", 0.1667, 0.1667, 0.2681], ["H", 0.3333, 0.5, 0.2681], ["H", 0.5, 0.8333, 0.2681], ["H", 0.6667, 0.6667, 0.2681], ["H", 0.6667, 0.1667, 0.2681], ["H", 0.8333, 0.5, 0.2681], ["H", 0.0, 0.8333, 0.2681], ["H", 1.0, 0.3333, 0.2681], ["O", 0.4513, 0.9738, 0.9053], ["O", 0.755, 0.5393, 0.7134], ["Zr", 0.1636, 0.5208, 0.6914], ["O", 0.9623, 0.9997, 0.8393], ["O", 0.4857, 0.317, 0.9085], ["Zr", 0.1192, 0.103, 0.8666], ["O", 0.1186, 0.6863, 0.7627], ["O", 0.4737, 0.1448, 0.7914], ["O", 0.6201, 0.3941, 0.7669], ["O", 0.4849, 0.4908, 0.8441], ["Zr", 0.543, 0.4227, 0.6964], ["O", 0.6226, 0.7194, 0.8121], ["Zr", 0.9032, 0.6049, 0.7501], ["O", 0.8398, 0.1747, 0.7258], ["O", 0.4893, 0.9948, 0.9606], ["O", 0.6177, 0.2596, 0.7105], ["O", 0.9781, 0.4647, 0.9589], ["O", 0.8867, 0.6678, 0.6642], ["Zr", 0.6036, 0.0272, 0.8711], ["O", 0.289, 0.7282, 0.9114], ["O", 0.1912, 0.218, 0.7831], ["O", 0.6521, 0.3185, 0.9568], ["O", 0.8241, 0.7226, 0.8507], ["O", 0.3211, 0.2274, 0.8391], ["O", 0.6944, 0.5204, 0.8842], ["Zr", 0.4828, 0.1934, 0.7478], ["O", 0.3108, 0.8326, 0.7985], ["Zr", 0.1917, 0.2196, 0.6926], ["O", 0.5267, 0.0254, 0.7406], ["O", 0.1362, 0.7684, 0.9573], ["Zr", 0.8387, 0.0148, 0.9319], ["O", 0.6035, 0.9858, 0.8106], ["Zr", 0.1086, 0.5949, 0.8056], ["O", 0.9862, 0.7953, 0.7335], ["O", 0.5375, 0.9739, 0.6678], ["O", 0.3086, 0.6799, 0.7204], ["O", 0.029, 0.5274, 0.6614], ["O", 0.0244, 0.6981, 0.8269], ["Zr", 0.9536, 0.8453, 0.8157], ["O", 0.3482, 0.2303, 0.6662], ["O", 0.6906, 0.8136, 0.6635], ["O", 0.6663, 0.8585, 0.9587], ["Zr", 0.265, 0.3632, 0.8152], ["O", 0.3771, 0.285, 0.7222], ["La", 0.7232, 0.9585, 0.7689], ["Zr", 0.118, 0.0368, 0.7615], ["O", 0.2749, 0.5875, 0.8254], ["O", 0.4929, 0.481, 0.9592], ["O", 0.8164, 0.1508, 0.9615], ["O", 0.1115, 0.2858, 0.8472], ["Zr", 0.6269, 0.5291, 0.7992], ["O", 0.1241, 0.4707, 0.9019], ["O", 0.9206, 0.9353, 0.7775], ["Zr", 0.5182, 0.3338, 0.8635], ["Zr", 0.8885, 0.578, 0.8629], ["Zr", 0.3518, 0.5447, 0.7517], ["O", 0.2136, 0.2564, 0.9005], ["O", 0.8034, 0.2464, 0.6664], ["Zr", 0.5198, 0.7335, 0.6895], ["O", 0.7872, 0.1801, 0.8558], ["O", 0.3323, 0.6613, 0.6643], ["O", 0.2835, 0.0058, 0.7453], ["La", 0.8926, 0.8538, 0.6959], ["O", 0.5194, 0.1566, 0.8516], ["O", 0.4282, 0.4765, 0.7839], ["O", 0.8009, 0.6306, 0.9562], ["O", 0.3804, 0.8899, 0.8513], ["O", 0.4456, 0.7422, 0.7696], ["O", 0.6876, 0.433, 0.8314], ["O", 0.8231, 0.6606, 0.7849], ["O", 0.1827, 0.9617, 0.8554], ["Zr", 0.8165, 0.3004, 0.9336], ["O", 0.8901, 0.455, 0.9007], ["Zr", 0.4707, 0.142, 0.9306], ["O", 0.1677, 0.4534, 0.7784], ["O", 0.5022, 0.5335, 0.6656], ["Zr", 0.6303, 0.6775, 0.8635], ["Zr", 0.9811, 0.3304, 0.7533], ["O", 0.1806, 0.3016, 0.9589], ["Zr", 0.642, 0.5162, 0.9306], ["O", 0.1781, 0.3885, 0.722], ["La", 0.7286, 0.252, 0.811], ["Zr", 0.3222, 0.8387, 0.7534], ["Zr", 0.9879, 0.3325, 0.8727], ["Zr", 0.2539, 0.8761, 0.8868], ["O", 0.0607, 0.0805, 0.7214], ["O", 0.6544, 0.3958, 0.6609], ["O", 0.9771, 0.4793, 0.7179], ["Zr", 0.3389, 0.017, 0.8221], ["O", 0.1532, 0.9536, 0.7988], ["O", 0.1594, 0.3548, 0.6653], ["O", 0.561, 0.6329, 0.9071], ["O", 0.6521, 0.8932, 0.7157], ["O", 0.3616, 0.6652, 0.9602], ["O", 0.9867, 0.0087, 0.9614], ["La", 0.3166, 0.4798, 0.9233], ["Zr", 0.4872, 0.842, 0.9352], ["O", 0.0473, 0.042, 0.6649], ["O", 0.0485, 0.7163, 0.8913], ["Zr", 0.6628, 0.0979, 0.7024], ["O", 0.9633, 0.4547, 0.8406], ["O", 0.266, 0.0398, 0.9108], ["Zr", 0.4622, 0.7806, 0.819], ["O", 0.8734, 0.1899, 0.7835], ["O", 0.5056, 0.5839, 0.7197], ["O", 0.9066, 0.2046, 0.9096], ["O", 0.9188, 0.4501, 0.7781], ["O", 0.3318, 0.1499, 0.9619], ["Zr", 0.0847, 0.6174, 0.9267], ["O", 0.9927, 0.0124, 0.9045], ["Zr", 0.8388, 0.4595, 0.6826], ["O", 0.6645, 0.9451, 0.9069], ["O", 0.6528, 0.1975, 0.9064], ["O", 0.5625, 0.8155, 0.8599], ["Zr", 0.165, 0.1285, 0.9361]]}, "definitions": "The barrier for holes is the channel's valence edge less the insulator's, and that for electrons is the insulator's conduction edge less the channel's. By our own rule, the glass's valence edge passes over one filled level for every 20 anions, which in oxides usually puts it 0.2 to 0.7 eV under the highest, and with nitrogen can put it further. Its conduction edge passes over up to as many empty levels that are spread over fewer than ten atoms.", "run_times": ["r²SCAN and HSE06 on the channel's crystal (4 atoms): 11 s on 16 vCPUs (Intel Xeon).", "melt, quench and vibrations of the glass with PET-MAD, 6 runs (103 atoms): 1,222 to 3,414 s each on 4 vCPUs (AMD EPYC, Intel Xeon).", "r²SCAN relaxation of the glass in the DFT code, 6 runs (103 atoms): 112 to 885 s each on 16 vCPUs (AMD EPYC, Intel Xeon).", "levels of the glass in the DFT code, once with HSE06 and twice with dielectric-dependent PBE0, 6 runs (103 atoms): 249 to 346 s each on 16 vCPUs (AMD EPYC, Intel Xeon).", "melt and quench of the insulator on the channel with PET-MAD, 10 runs (283 atoms): 774 to 5,680 s each on 16 vCPUs (AMD EPYC, Intel Xeon).", "r²SCAN relaxation of the stack in the DFT code, 10 runs (373 atoms): 333 to 715 s each on 16 vCPUs (AMD EPYC, Intel Xeon)."]}